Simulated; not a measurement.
{"formula": "RbAgCrO4", "space_group": "P31c", "property": "relaxed structure and formation energy", "method": {"name": "r²SCAN", "program": "dft", "known_error": "On oxides and halides in our tests, it missed measured formation enthalpies by 0.07 eV per atom and volumes by 1% on average. Its competing phases and elements may have used any of our builds. Put on one zero, their energies agreed within 0.13 meV per atom in nine of ten, but about one magnetic run in fifty ended in another state."}, "notes": ["A learned potential took the relaxation's first steps, and DFT finished it. No distortion of lower symmetry was looked for, except any that an order of spins or orbitals brings, so the crystal may be unstable against one.", "The hull is built from a list of measured and predicted phases of these elements, in the same method. Most of those were relaxed by a learned potential and then loosely by DFT, which in a few left the potential's cell as it was.", "In our tests the cohesive energies of 22 transition metals missed by 0.4 eV per atom on average, and a compound carries its elements' errors in proportion.", "A label such as O1 counts that element's sites, in the structure's order.", "The formation energy is relative to bcc Rb, fcc Ag, antiferromagnetic bcc Cr and O₂ molecules.", "Our list of phases has no other structure of this formula, so none was compared.", "The gap in r²SCAN is typically 20 to 30% too narrow, by our tests."], "values": {"formation_energy_eV_per_atom": -1.638, "energy_above_hull_meV_per_atom": 24, "cohesive_energy_eV_per_atom": 4.28, "band_gap_eV": 2.43, "gap_is_direct": true, "least_direct_gap_eV": 2.43, "density_g_per_cm3": 4.01, "volume_Å3_per_atom": 18.31, "magnetic_order": "none", "dimensions_of_bonding": 3, "is_polar": true, "nearest_neighbours_Å": {"Cr–O": 1.64, "Ag–O": 2.24, "Rb–O": 2.95}, "neighbours": {"Rb": "9 O (3 at 2.95, 3 at 3.06 and 3 at 3.27 Å)", "Ag": "4 O (3 at 2.24 and 1 at 2.33 Å) [AgO₄, with angles of 93 and 120°]", "Cr": "4 O (1 at 1.64 and 3 at 1.65 Å) [CrO₄ tetrahedron]", "O1": "1 Cr at 1.64 Å, 1 Ag at 2.33 Å (Cr–O–Ag 180°) and 3 Rb at 3.27 Å", "O2": "1 Cr at 1.65 Å, 1 Ag at 2.24 Å (Cr–O–Ag 117°) and 2 Rb at 2.95 and 3.06 Å"}, "shortest_distances_of_other_pairs_Å": {"Ag–Cr": 3.33, "Rb–Cr": 3.75, "Rb–Ag": 3.88}, "lowest_mixture_of_other_formulas": [{"formula": "Rb3AgCr2O8", "space_group": "P-3m1", "share_of_atoms": 0.667, "formation_energy_eV_per_atom": -1.909, "structure_is_from": "Alexandria"}, {"formula": "Ag2CrO4", "space_group": "Pnma", "share_of_atoms": 0.333, "formation_energy_eV_per_atom": -1.17, "structure_is_from": "the Materials Project"}], "energy_above_that_mixture_meV_per_atom": 24}, "structure": {"cell": {"a": 5.648, "c": 9.281}, "sites": [["Rb", "2a", 0, 0, 0], ["Ag", "2b", "1/3", "2/3", 0.2273], ["Cr", "2b", "1/3", "2/3", 0.7997], ["O", "2b", "1/3", "2/3", 0.9759], ["O", "6c", 0.0806, 0.3712, 0.7418]], "relaxed_in": "r²SCAN", "before_relaxation": {"source": "a calculated one, made by putting other elements into a structure from the Materials Project or the Crystallography Open Database and relaxing it with the learned potential PET-OMat", "space_group": "P31c", "cell": {"a": 5.786, "c": 9.479}, "sites": [["Rb", "2a", 0, 0, 0], ["Ag", "2b", "1/3", "2/3", 0.2184], ["Cr", "2b", "1/3", "2/3", 0.7948], ["O", "2b", "1/3", "2/3", 0.9692], ["O", "6c", 0.0762, 0.3792, 0.7377]]}}, "notes_on_the_results": {"notes": ["Through its 4 O, Ag shares corners with 4 Cr. Through its 4 O, Cr shares corners with 4 Ag. That count leaves out Rb.", "No moments survive from a start with parallel spins.", "The band gap is direct, at a point near k = (0.37, 0.25, 0.33). The valence bands are as high at a point near k = (0.53, −0.06, 0.45), to within 0.01 eV. Here k is in the reciprocal axes of the conventional cell."]}, "run_times": {"relaxation_and_ground_state": ["r²SCAN single point, 2 runs (14 atoms): 32 s (48 k-points, spin-polarised) and 35 s (196 k-points) on 4 vCPUs (Intel Xeon).", "r²SCAN relaxation (14 atoms, 48 k-points, 6 steps): 36 s on 4 vCPUs (Intel Xeon).", "r²SCAN single point with band energies, 3 runs (14 atoms, 48 k-points): from 33 s (bands at 21 k-points) to 46 s (bands at 53 k-points) on 4 vCPUs (Intel Xeon), summing to 2.0 min.", "Together these used 15 vCPU-minutes."]}}